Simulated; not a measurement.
{"formula": "MgSnO3", "space_group": "R-3", "property": "Seebeck coefficient against doping and temperature", "of": {"carriers": "holes"}, "method": {"name": "Boltzmann equation at a constant relaxation time, on HSE06's bands with spin–orbit coupling, as our own script fitted them to its levels and r²SCAN's", "program": "The DFT code and BoltzTraP2 26.3.1", "known_error": "In our only tests with gaps over 1 eV in r²SCAN, on three oxides and TiCoSb, whose gaps reach 2.2 eV, it fell short of all 14 measured coefficients, typically by a third."}, "notes": ["BoltzTraP2 interpolated the bands from 218 k-points that symmetry leaves distinct, and misses further points near the edges by about 4 meV.", "Each mass is that of one parabolic band with as many holes and the same conductivity or Seebeck coefficient.", "The values without an axis are for grains of all orientations side by side.", "While one sign of carrier conducts, the coefficient depends on how the relaxation time changes with energy, and not on its length. The second set of values has scattering in proportion to the density of states, which in doped crystals missed measurements by more, nearly always falling short, and sometimes had the wrong sign.", "Doping only moves the Fermi level in the static crystal's bands, which is crude at 10²¹ per cm³. Phonon drag and polarons are left out, and whether the crystal can be so doped or so heated isn't calculated.", "The remaining notes are on the crystal's structure and ground state.", "The gap in r²SCAN is typically 20 to 30% too narrow, by our tests."], "caution": "Some of these results are doubtful; see the notes after them.", "values": {"net_doping_per_cm3": [1e+18, 1e+19, 1e+20, 1e+21], "seebeck_coefficient_microvolt_per_K": {"300 K": [745, 547, 350, 168], "600 K": [838, 640, 442, 248], "900 K": [884, 685, 487, 290]}, "seebeck_coefficient_with_scattering_by_density_of_states_microvolt_per_K": {"300 K": [676, 478, 281, 102], "600 K": [776, 578, 380, 189], "900 K": [833, 635, 437, 242]}, "seebeck_coefficient_by_axis_microvolt_per_K": {"a": {"300 K": [738, 540, 344, 161], "600 K": [830, 632, 434, 240], "900 K": [876, 678, 480, 284]}, "c": {"300 K": [764, 566, 369, 187], "600 K": [857, 659, 461, 266], "900 K": [898, 700, 502, 304]}}, "conductivity_over_relaxation_time_1e18_per_ohm_m_s": {"300 K": [0.012, 0.12, 1.2, 11], "600 K": [0.008, 0.08, 0.79, 7.5], "900 K": [0.006, 0.06, 0.59, 5.7]}, "conductivity_over_relaxation_time_by_axis_1e18_per_ohm_m_s": {"a": {"300 K": [0.014, 0.14, 1.3, 11], "600 K": [0.0084, 0.083, 0.83, 7.7], "900 K": [0.006, 0.06, 0.6, 5.7]}, "c": {"300 K": [0.0094, 0.094, 0.94, 8.8], "600 K": [0.0073, 0.073, 0.72, 7.0], "900 K": [0.0059, 0.059, 0.58, 5.7]}}, "fermi_level_below_the_valence_band_top_eV": {"300 K": [-0.16, -0.1, -0.04, 0.03], "600 K": [-0.39, -0.27, -0.15, -0.03], "900 K": [-0.64, -0.47, -0.29, -0.1]}, "conductivity_mass_in_electron_masses": {"300 K": [2.3, 2.3, 2.3, 2.7], "600 K": [3.5, 3.5, 3.6, 3.8], "900 K": [4.7, 4.7, 4.8, 4.9]}, "seebeck_mass_in_electron_masses": {"300 K": [7.0, 7.0, 7.0, 7.2], "600 K": [7.2, 7.2, 7.2, 7.2], "900 K": [6.8, 6.8, 6.8, 6.8]}, "highest_power_factor_over_relaxation_time_1e10_W_per_m_K2_s": {"300 K": 30, "600 K": 46, "900 K": 48}, "doping_at_that_power_factor_per_cm3": {"300 K": 1e+21, "600 K": 1e+21, "900 K": 1e+21}, "seebeck_coefficient_at_that_power_factor_microvolt_per_K": {"300 K": 168, "600 K": 248, "900 K": 290}, "gap_of_these_bands_eV": 4.51}, "structure": {"cell": {"a": 5.265, "c": 14.102}, "sites": [["Mg", "6c", 0, 0, 0.1435], ["Sn", "6c", 0, 0, 0.3523], ["O", "18f", 0.0056, 0.3031, 0.2512]], "relaxed_in": "r²SCAN", "starting_structure": "a calculated one from the Materials Project"}, "ground_state": {"method": "r²SCAN", "program": "dft", "energy_above_hull_meV_per_atom": 9, "magnetic_order": "none"}, "notes_on_the_results": {"notes": ["The bands are r²SCAN's, corrected by a fit to HSE06's own levels at 44 k-points. Near the edges the fit misses a point that is left out of it by about 5 meV, on average.", "The bands have a gap of 4.51 eV, against a gap of 3.54 eV in r²SCAN with spin–orbit coupling.", "Within 0.3 eV of their top, the valence bands have maxima at a point near k = (0.36, −0.17, 0.13) (6 valleys), at a point near k = (0.26, −0.06, 0.11) (6 valleys, 0.11 eV lower), at the zone-boundary point k = (0, 0, 1.5) (one valley, 0.11 eV lower), at the zone-boundary point k = (0, 0.5, 1) (3 valleys, 0.12 eV lower) and further off at other points. Here k is in the reciprocal axes of the conventional cell. Valleys with a barrier of under 15 meV between them count as one.", "The highest power factor is sought among the dopings of 10¹⁷ to 10²¹ per cm³ that give the coefficient the carriers' own sign, and leave the Fermi level within 0.5 eV of the gap. At 300, 600 and 900 K it is still rising at one of those limits."]}, "run_times": {"this_property": ["r²SCAN+SOC single point with band energies, 6 runs (10 atoms, 98 k-points): from 6 s (bands at 6 k-points) to 15 s (bands at 89 k-points) on 16 vCPUs (AMD EPYC), summing to 59 s.", "Gaussian-process model of a hybrid's correction to the bands, 3 runs: 2 s each on 4 vCPUs (Intel Xeon), summing to 6 s.", "HSE06+SOC single point with band energies, 2 runs (10 atoms, 50 k-points, light settings): 52 s (bands at 15 k-points) and 64 s (bands at 19 k-points) on 16 vCPUs (AMD EPYC).", "BoltzTraP2, band interpolation and Boltzmann transport (10 atoms, 10 bands, 218 irreducible k-points): 10 s on 4 vCPUs (Intel Xeon).", "BoltzTraP2, band interpolation and search for valleys (10 atoms, 10 bands, 218 irreducible k-points): 4 s on 4 vCPUs (Intel Xeon).", "Together these used 48 vCPU-minutes."]}}